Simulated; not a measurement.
{"formula": "Cs4CuP2", "space_group": "R-3m", "property": "relaxed structure and formation energy", "method": {"name": "r²SCAN+rVV10", "program": "dft"}, "notes": ["A learned potential took the relaxation's first steps, and DFT finished it. No distortion of lower symmetry was looked for, except any that an order of spins or orbitals brings, so the crystal may be unstable against one.", "The hull is built from a list of measured and predicted phases of these elements, in the same method. Most of those were relaxed by a learned potential and then loosely by DFT, which in a few left the potential's cell as it was.", "In our tests the cohesive energies of 22 transition metals missed by 0.4 eV per atom on average, and a compound carries its elements' errors in proportion.", "The states at the Fermi level are averaged over about 0.1 eV.", "A label such as Cs1 counts that element's sites, in the structure's order.", "The formation energy is relative to bcc Cs, fcc Cu and black P (measured enthalpies usually start from red P or else from white P, which lies higher).", "Our list of phases has no other structure of this formula, so none was compared.", "r²SCAN+rVV10 can give a metal moments that are too large, or that the real one lacks, and can choose the wrong order."], "values": {"formation_energy_eV_per_atom": -0.382, "energy_above_hull_meV_per_atom": 54, "cohesive_energy_eV_per_atom": 2.43, "band_gap_eV": 0.0, "states_at_fermi_level_per_eV_per_atom": 0.87, "unenhanced_sommerfeld_coefficient_mJ_per_K2_per_mol_of_atoms": 2.06, "density_g_per_cm3": 3.84, "volume_Å3_per_atom": 40.6, "magnetic_order": "ferromagnetic", "kind_of_order_is_decided_in_this_method": true, "net_moment_μB_per_formula_unit": 1.0, "dimensions_of_bonding": 3, "is_polar": false, "nearest_neighbours_Å": {"Cu–P": 2.15, "Cs–P": 3.54, "Cs–Cu": 3.63}, "neighbours": {"Cs1": "4 P (1 at 3.54 and 3 at 3.68 Å) and 7 Cs (3 at 4.17, 3 at 4.18 and 1 at 4.43 Å) [CsP₄ tetrahedron]", "Cs2": "3 Cu at 3.63 Å, 3 P at 3.64 Å and 7 Cs (3 at 4.07, 3 at 4.17 and 1 at 4.43 Å)", "Cu": "2 P at 2.15 Å (180° apart) and 6 Cs at 3.63 Å", "P": "1 Cu at 2.15 Å and 7 Cs (1 at 3.54, 3 at 3.64 and 3 at 3.68 Å) [PCuCs₇ cube]"}, "lowest_mixture_of_other_formulas": [{"formula": "Cs5CuP2", "space_group": "P6_3/mmc", "share_of_atoms": 0.49, "formation_energy_eV_per_atom": -0.393, "structure_is_from": "Alexandria"}, {"formula": "Cs2CuP", "space_group": "Cmcm", "share_of_atoms": 0.327, "formation_energy_eV_per_atom": -0.424, "structure_is_by_analogy": true}, {"formula": "Cs5P4", "space_group": "C2/m", "share_of_atoms": 0.184, "formation_energy_eV_per_atom": -0.573, "structure_is_from": "Alexandria"}], "energy_above_that_mixture_meV_per_atom": 54}, "structure": {"cell": {"a": 6.019, "c": 27.172}, "sites": [["Cs", "6c", 0, 0, 0.2093], ["Cs", "6c", 0, 0, 0.3724], ["Cu", "3a", 0, 0, 0], ["P", "6c", 0, 0, 0.0792]], "relaxed_in": "r²SCAN+rVV10", "before_relaxation": {"source": "a calculated one from the Alexandria database", "space_group": "R-3m", "cell": {"a": 6.142, "c": 27.694}, "sites": [["Cs", "6c", 0, 0, 0.2085], ["Cs", "6c", 0, 0, 0.3755], ["Cu", "3a", 0, 0, 0], ["P", "6c", 0, 0, 0.079]]}}, "notes_on_the_results": {"notes": ["The relaxed crystal is itself among the listed phases, one from Alexandria."], "on_the_method": {"known_error": "On compounds with a large volume per atom in our tests, it missed measured formation enthalpies by 0.06 eV per atom and volumes by 1.7% on average. Its competing phases and elements may have used any of our builds. Put on one zero, their energies agreed within 0.13 meV per atom in nine of ten, but about one magnetic run in fifty ended in another state."}}, "run_times": {"relaxation_and_ground_state": ["The learned potential PET-MAD, first guess at the structure, which DFT may not use (7 atoms): 16 s on 4 vCPUs (AMD EPYC).", "r²SCAN+rVV10 single point, 5 runs (7 atoms): from 7 s (108 k-points, light settings) to 19 s (196 k-points, spin-polarised, light settings) on 4 vCPUs (Intel Xeon), summing to 74 s.", "r²SCAN+rVV10 single point, 5 runs (spin-polarised, light settings): from 7 s (7 atoms, 256 k-points) to 73 s (28 atoms, 64 k-points) on 16 vCPUs, summing to 2.0 min.", "r²SCAN+rVV10 relaxation, 4 runs (spin-polarised): from 13 s (7 atoms, 320 k-points, 2 steps) to 34 s (14 atoms, 169 k-points, 4 steps) on 16 vCPUs (Intel Xeon), summing to 95 s.", "r²SCAN+rVV10 single point with band energies, 2 runs (7 atoms, 338 k-points, spin-polarised): 10 s (bands at 8 k-points) and 21 s (bands at 98 k-points) on 16 vCPUs (Intel Xeon).", "Together these used 72 vCPU-minutes."]}}